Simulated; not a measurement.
{"formula": "ScInS2", "space_group": "R-3m", "property": "point defect", "of": {"defect": "F on S's site"}, "method": {"name": "r²SCAN supercell at one k-point, searched from several starting structures in PBEsol, corrected for its size, and set against HSE06's band edges", "program": "VASP 6.6.1, with our DFT code for the band edges and the permittivity, and pydefect 0.10.1 for the correction"}, "notes": ["Charges from +1 to −1 were calculated, in a supercell of 48 atoms whose images lie 10.8 Å apart. There, at one mean-value k-point, away from Γ, VASP relaxed ten defect structures with PBEsol, and then, with r²SCAN, the best at each charge that the defect held. A relaxation stops, often at its first step in the second functional, once it is predicted to gain under 4 meV more in the first or 8 meV in the second, and that gain is counted. One that runs out of steps may have up to 50 meV left. The size correction (after Kumagai and Oba) uses a static permittivity of 44 to 119 by axis.", "F₂ is taken as no richer than at 1000 K and 1 bar, and all else is at 0 K.", "Only the nearest neighbours are listed, so longer bonds may be left out."], "caution": "Some of these results are doubtful; see the notes after them.", "structure": {"cell": {"a": 3.753, "c": 22.289}, "sites": [["Sc", "3a", 0, 0, 0], ["In", "3b", 0, 0, 0.5], ["S", "6c", 0, 0, 0.2691]], "relaxed_in": "r²SCAN", "starting_structure": "a calculated one from the Alexandria database"}, "values": {"host_band_gap_eV": 0.83, "stable_charges": [1, 0], "transition_levels": [{"charges": "+1/0", "above_valence_band_eV": 0.83, "below_conduction_band_eV": 0.0, "kind": "shallow donor"}], "formation_energy_with_fermi_level_at_valence_band_top_eV": {"+1": 0.22, "0": 1.05}, "formation_energy_with_fermi_level_in_mid_gap_eV": 0.64, "growth_for_these_energies": {"favours_the_defect": "most", "chemical_potentials_from_elements_at_0_K_eV": {"F": -4.55, "S": -1.41}, "in_equilibrium_with": ["the phases into which the crystal would decompose, in its place", "elemental In", "solid Sc₂S₃ from the Materials Project", "solid InS (structure by analogy)", "solid ScF₃ from the Materials Project"]}}, "ground_state": {"method": "r²SCAN", "program": "our DFT code", "energy_above_hull_meV_per_atom": 49, "magnetic_order": "none"}, "notes_on_the_results": {"notes": ["Aligned by the mean electrostatic potential, HSE06's valence-band top lies 0.18 eV below r²SCAN's, and its conduction-band bottom 0.04 eV above r²SCAN's, whose gap is 0.62 eV with the supercell's settings. Unless it is said below, a deep level stays put while those edges move, so its depth changes by that edge's shift.", "The level (+1/0) is shallow: no deeper state of its electron was found by a search that began in PBEsol, and a hydrogen-like model with a calculated band mass of 0.86 free-electron masses binds it by under 0.01 eV.", "At a charge of +1, it has 3 Sc at 2.27 Å, where S had 3 Sc at 2.60 Å and 3 In at 3.15 Å (of which 3 In are now 3.95 to 3.99 Å away), and lies 0.7 Å off the site.", "These energies put the crystal 49 meV per atom above its competing phases of other formulas, so it is taken as level with them, which narrows the chemical potentials' range or fixes them.", "At a charge of −1 the extra electrons spread widely from each of the search's usual starting structures that settled in PBEsol, whose conduction band lies too low. So four distorted starting structures were relaxed again at a k-point where that band lies 0.30 eV higher. None gave a settled structure with those electrons localised in the gap. A DX centre isn't ruled out.", "The remaining notes are on the crystal's structure and ground state.", "Another structure of this formula, one built by analogy with a form of TlScS₂, in space group P6_3/mmc, lies 7 meV per atom below the crystal.", "At its size, the gap in r²SCAN is typically 20 to 40% too narrow, by our tests, and can be under half the real one."], "on_the_method": {"known_error": "Twenty donors' levels were 0.15 eV from measured ones on average, but the seven deeper than 0.1 eV were 0.4 off and the worst 1.4; formation energies were 0.5 eV off for Schottky and Frenkel pairs, nearly all in halides, and a like calculation of neutral oxygen vacancies was 0.8 eV off."}}, "run_times": {"this_property": ["Our DFT code, r²SCAN single point, 2 runs (4 atoms): 4 s (100 k-points) and 4 s (400 k-points) on 4 vCPUs (Intel Xeon).", "Our DFT code, HSE06 single point with band energies (4 atoms, 196 k-points, bands at 2 k-points): 23 s on 16 vCPUs (Intel Xeon).", "Our DFT code, r²SCAN single point with band energies (4 atoms, 256 k-points, bands at 4 k-points): 4 s on 4 vCPUs (Intel Xeon).", "Our DFT code, r²SCAN DFPT Γ-point phonons, permittivity and Born charges with their ground state (4 atoms, 196 k-points, further k-points of its own for the field's response): 45 s on 4 vCPUs (Intel Xeon).", "Our DFT code, r²SCAN DFPT Γ-point phonons with their ground state (4 atoms, 722 k-points): 26 s on 16 vCPUs (Intel Xeon).", "pydefect, finite-size charge corrections, 9 runs: 2 to 3 s each on 4 vCPUs, summing to 21 s.", "Its runs, timed or not, include those on the perfect crystal, and any on an element, but not those behind its hull of competing phases."]}}